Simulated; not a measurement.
{"formula": "FrBa2Cr2F11", "space_group": "I4/mmm", "property": "magnetocrystalline anisotropy and orbital moments", "method": {"name": "r²SCAN with spin–orbit coupling, in the projected form, by second variation", "program": "dft", "known_error": "On insulators with first-row d³ or high-spin d⁵ ions in our tests, it missed the measured anisotropy by up to 0.35 meV per magnetic atom. On eight of those in the DFT code, second variation missed by up to 0.13 meV, which was half of that crystal's measured value, and gave the wrong sign for one with a tiny anisotropy. r²SCAN has no unique form for spins that can tilt. On 60 random magnets with small cells, in the DFT code but with older PAW data and coarser k-meshes, the spin–orbit part in its multicollinear form, which we trust less, differed from the projected form's by a median of 21%, and had the other sign for 6. In the projected form, second variation came within 10% of self-consistent runs for 56 of the 58 of those that had both."}, "notes": ["Spin–orbit coupling is added to the collinear state by second variation. In r²SCAN the spin moments within atomic spheres are Cr ±2.37 μB. This calculation leaves out the U, so its moments and gap differ from the ground state's. Without spin–orbit coupling, and on a rough k-mesh, the gap is about 3.6 eV.", "The anisotropy is for 0 K, and includes the dipolar energy. We haven't tested the orbital moments against measurements.", "The remaining notes are on the crystal's structure and ground state.", "Nearly all the compounds of Fr from which the hull is built are copies of like elements' compounds, so a missing competing phase is likelier than usual.", "In our tests on five chlorides and bromides, the gap in r²SCAN with a U was up to 1.5 eV too narrow. We have tested no fluoride, whose gap may be several eV too narrow.", "r²SCAN+U can choose the wrong magnetic order, or give one to a crystal that really has none."], "caution": "Some of these results are doubtful; see the notes after them.", "values": {"anisotropy_constant_MJ_per_m3": -0.03, "anisotropy_energy_meV_per_magnetic_atom": -0.026, "easy_plane_at_right_angles_to": "c", "direction_is_clear_of_the_known_error": false, "orbital_moments_μB": {"spins along c": {"Cr": -0.024}, "spins along a": {"Cr": -0.025}}}, "structure": {"cell": {"a": 6.064, "c": 15.19}, "sites": [["Fr", "2a", 0, 0, 0], ["Ba", "4d", 0, 0.5, 0.25], ["Cr", "4e", 0, 0, 0.3728], ["F", "2b", 0, 0, 0.5], ["F", "4e", 0, 0, 0.2478], ["F", "16m", 0.2221, 0.2221, 0.3643]], "relaxed_in": "r²SCAN+U (U = 1 eV on Cr)", "starting_structure": "a guess, made by putting other elements into another crystal's structure, with its cell estimated from like compounds, by learned potentials and a fit to DFT's volumes"}, "ground_state": {"method": "r²SCAN+U", "program": "dft", "energy_above_hull_meV_per_atom": 0, "magnetic_order": "antiferromagnetic"}, "notes_on_the_results": {"notes": ["In the calculated order, spins are opposed in all of the Cr–Cr pairs at 3.86 Å. The real crystal's pattern can be another.", "The spins come out lying in the plane at right angles to c. Along c they cost 0.0260 meV per magnetic atom more, so K = −0.0299 MJ/m³, to within about 0.0003 from the k-points and their smearing. K is less than semilocal functionals usually miss by in an insulator, so which direction is easier isn't settled.", "In meV per magnetic atom, the energy along a less that along c is made of −0.0077 from spin–orbit coupling in second variation and −0.0183 from the dipolar fields between the atoms (without a sample's shape). Half the change in each element's spin–orbit energy is Fr −0.0017, Ba −0.0007, Cr −0.0067, F +0.0011. That splits what two elements cause together equally between them, and would add up to the first part if second order were exact.", "Orbital moments are means over a site's atoms, projected on orthogonalised (Löwdin) atomic orbitals, in second variation, and positive where parallel to the atom's spin.", "The dipolar part is summed over the spin density of the run without spin–orbit coupling. It leaves out each atom's field on itself, taking an atom to be all the points that lie nearest to it. With touching spheres as the atoms, it would be −0.0182 meV per magnetic atom, in place of −0.0183.", "In its projected form, r²SCAN sees the spin density only along the direction that is being tested, so a tilt of the spins away from that direction has no exchange field.", "The finest k-mesh has 256 points, with a smearing of 0.05 eV. The directions are compared by their free energies at that smearing. The PAW data and the cutoff, of 627 eV, are the defaults of the DFT code."]}, "run_times": {"this_property": ["r²SCAN single point (16 atoms, 32 k-points, spin-polarised): 42 s on 4 vCPUs (Intel Xeon).", "NumPy and SciPy, dipolar sum over the spin density: 27 s on 4 vCPUs (Intel Xeon).", "r²SCAN single point with force-theorem magnetic anisotropy, continued from the converged state, 2 runs (16 atoms, 32 k-points, spin-polarised): 2.0 min and 4.3 min (256-point k-mesh for the non-self-consistent bands) on 4 vCPUs (Intel Xeon).", "Together these used 30 vCPU-minutes."]}}